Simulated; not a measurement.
{"formula": "Ag2ZnSiO4", "space_group": "Pc", "property": "shifts of the vibrations at Γ with pressure", "method": {"name": "harmonic modes at Γ, from force constants by perturbation theory in r²SCAN, in cells with 2% less and more volume, with the shape and atoms relaxed", "program": "The DFT code, with our own scripts for the modes and their slopes", "known_error": "In our tests on 14 insulators without moments, half of 62 measured slopes, all under 10 cm⁻¹ per GPa, were met within 0.4, and nine in ten within 1.1."}, "notes": ["A Grüneisen parameter is −d ln ν/d ln V, and a slope is that times the frequency over the bulk modulus, both at zero pressure and 0 K.", "Under 50 cm⁻¹ neither a Grüneisen parameter nor a slope counts as a value, since a small error in the forces can change them much.", "In our tests, two codes' Grüneisen parameters differed by up to 0.15 for lines above 170 cm⁻¹, and mostly by up to 0.4 for those from 90 to 150, and none under 90 was compared. For a line near 90 cm⁻¹ that pressure softens fast, they were −5.9 and −4.4.", "Polar modes are taken at their transverse frequencies.", "The cell's angles change too, so the axes' changes needn't add up to the volume's.", "The remaining notes are on the crystal's structure and ground state.", "r²SCAN puts Cu's and Ag's filled d levels too high, so such a compound's gap is typically 0.8 to 1.5 eV too narrow, and can close."], "values": {"highest_mode_slope_cm-1_per_GPa": 6.4, "highest_mode_gruneisen_parameter": 0.76, "least_gruneisen_parameter_of_modes_from_50_cm-1": -0.1, "modes": [{"frequency_cm-1": 40, "symmetry": "A′", "allowed_in": "Raman and infrared", "gruneisen_parameter": null, "slope_cm-1_per_GPa": null, "kinetic_energy_and_motion": "Ag 82%"}, {"frequency_cm-1": 44, "symmetry": "A″", "allowed_in": "Raman and infrared", "gruneisen_parameter": null, "slope_cm-1_per_GPa": null, "kinetic_energy_and_motion": "Ag 86%"}, {"frequency_cm-1": 52, "symmetry": "A″", "allowed_in": "Raman and infrared", "gruneisen_parameter": -0.1, "slope_cm-1_per_GPa": -0.1, "kinetic_energy_and_motion": "Ag 77%"}, {"frequency_cm-1": 53, "symmetry": "A′", "allowed_in": "Raman and infrared", "gruneisen_parameter": 2.8, "slope_cm-1_per_GPa": 1.3, "kinetic_energy_and_motion": "Ag 93%"}, {"frequency_cm-1": 55, "symmetry": "A″", "allowed_in": "Raman and infrared", "gruneisen_parameter": 0.6, "slope_cm-1_per_GPa": 0.3, "kinetic_energy_and_motion": "Ag 82%"}, {"frequency_cm-1": 61, "symmetry": "A′", "allowed_in": "Raman and infrared", "gruneisen_parameter": 2.4, "slope_cm-1_per_GPa": 1.3, "kinetic_energy_and_motion": "Ag 94%"}, {"frequency_cm-1": 67, "symmetry": "A″", "allowed_in": "Raman and infrared", "gruneisen_parameter": 1.8, "slope_cm-1_per_GPa": 1.1, "kinetic_energy_and_motion": "Ag 93%"}, {"frequency_cm-1": 72, "symmetry": "A′", "allowed_in": "Raman and infrared", "gruneisen_parameter": 2.2, "slope_cm-1_per_GPa": 1.5, "kinetic_energy_and_motion": "Ag 95%"}, {"frequency_cm-1": 73, "symmetry": "A″", "allowed_in": "Raman and infrared", "gruneisen_parameter": 3.1, "slope_cm-1_per_GPa": 2.1, "kinetic_energy_and_motion": "Ag 97%"}, {"frequency_cm-1": 92, "symmetry": "A″", "allowed_in": "Raman and infrared", "gruneisen_parameter": 1.7, "slope_cm-1_per_GPa": 1.5, "kinetic_energy_and_motion": "Ag 43%, Zn 28%, O 20%"}, {"frequency_cm-1": 109, "symmetry": "A′", "allowed_in": "Raman and infrared", "gruneisen_parameter": 2.2, "slope_cm-1_per_GPa": 2.2, "kinetic_energy_and_motion": "Zn 41%, Ag 30%, O 19%"}, {"frequency_cm-1": 128, "symmetry": "A′", "allowed_in": "Raman and infrared", "gruneisen_parameter": 1.6, "slope_cm-1_per_GPa": 1.9, "kinetic_energy_and_motion": "Zn 47%, Ag 37%"}, {"frequency_cm-1": 130, "symmetry": "A″", "allowed_in": "Raman and infrared", "gruneisen_parameter": 0.3, "slope_cm-1_per_GPa": 0.4, "kinetic_energy_and_motion": "Zn 66%, O 15%"}, {"frequency_cm-1": 132, "symmetry": "A′", "allowed_in": "Raman and infrared", "gruneisen_parameter": 0.9, "slope_cm-1_per_GPa": 1.1, "kinetic_energy_and_motion": "Zn 54%, Ag 25%"}, {"frequency_cm-1": 157, "symmetry": "A″", "allowed_in": "Raman and infrared", "gruneisen_parameter": 0.5, "slope_cm-1_per_GPa": 0.7, "kinetic_energy_and_motion": "Zn 51%, O 32%, Ag 16%"}, {"frequency_cm-1": 184, "symmetry": "A″", "allowed_in": "Raman and infrared", "gruneisen_parameter": 1.37, "slope_cm-1_per_GPa": 2.3, "kinetic_energy_and_motion": "O 58%, Zn 30%"}, {"frequency_cm-1": 192, "symmetry": "A′", "allowed_in": "Raman and infrared", "gruneisen_parameter": 0.75, "slope_cm-1_per_GPa": 1.3, "kinetic_energy_and_motion": "O 88%; turns SiO₄ groups"}, {"frequency_cm-1": 220, "symmetry": "A″", "allowed_in": "Raman and infrared", "gruneisen_parameter": 2.13, "slope_cm-1_per_GPa": 4.3, "kinetic_energy_and_motion": "O 69%, Ag 17%"}, {"frequency_cm-1": 225, "symmetry": "A′", "allowed_in": "Raman and infrared", "gruneisen_parameter": 2.06, "slope_cm-1_per_GPa": 4.2, "kinetic_energy_and_motion": "O 68%"}, {"frequency_cm-1": 239, "symmetry": "A′", "allowed_in": "Raman and infrared", "gruneisen_parameter": 1.27, "slope_cm-1_per_GPa": 2.8, "kinetic_energy_and_motion": "O 52%, Zn 36%"}, {"frequency_cm-1": 258, "symmetry": "A″", "allowed_in": "Raman and infrared", "gruneisen_parameter": 1.8, "slope_cm-1_per_GPa": 4.2, "kinetic_energy_and_motion": "O 64%, Zn 21%"}, {"frequency_cm-1": 277, "symmetry": "A′", "allowed_in": "Raman and infrared", "gruneisen_parameter": 1.37, "slope_cm-1_per_GPa": 3.5, "kinetic_energy_and_motion": "O 55%, Zn 23%, Si 19%"}, {"frequency_cm-1": 287, "symmetry": "A″", "allowed_in": "Raman and infrared", "gruneisen_parameter": 1.49, "slope_cm-1_per_GPa": 3.9, "kinetic_energy_and_motion": "O 54%, Zn 22%, Si 22%"}, {"frequency_cm-1": 302, "symmetry": "A′", "allowed_in": "Raman and infrared", "gruneisen_parameter": 1.79, "slope_cm-1_per_GPa": 5.0, "kinetic_energy_and_motion": "O 72%, Zn 17%"}, {"frequency_cm-1": 316, "symmetry": "A″", "allowed_in": "Raman and infrared", "gruneisen_parameter": 1.9, "slope_cm-1_per_GPa": 5.5, "kinetic_energy_and_motion": "O 76%; turns SiO₄ groups"}, {"frequency_cm-1": 331, "symmetry": "A″", "allowed_in": "Raman and infrared", "gruneisen_parameter": 1.14, "slope_cm-1_per_GPa": 3.5, "kinetic_energy_and_motion": "O 78%, Si 16%; turns SiO₄ groups"}, {"frequency_cm-1": 343, "symmetry": "A′", "allowed_in": "Raman and infrared", "gruneisen_parameter": 0.86, "slope_cm-1_per_GPa": 2.7, "kinetic_energy_and_motion": "O 93%; bends SiO₄ groups"}, {"frequency_cm-1": 357, "symmetry": "A″", "allowed_in": "Raman and infrared", "gruneisen_parameter": 0.77, "slope_cm-1_per_GPa": 2.5, "kinetic_energy_and_motion": "O 94%; bends SiO₄ groups"}, {"frequency_cm-1": 390, "symmetry": "A′", "allowed_in": "Raman and infrared", "gruneisen_parameter": 1.15, "slope_cm-1_per_GPa": 4.1, "kinetic_energy_and_motion": "O 93%; turns SiO₄ groups"}, {"frequency_cm-1": 448, "symmetry": "A′", "allowed_in": "Raman and infrared", "gruneisen_parameter": 0.81, "slope_cm-1_per_GPa": 3.3, "kinetic_energy_and_motion": "O 94%; bends SiO₄ groups"}, {"frequency_cm-1": 451, "symmetry": "A″", "allowed_in": "Raman and infrared", "gruneisen_parameter": 0.64, "slope_cm-1_per_GPa": 2.6, "kinetic_energy_and_motion": "O 85%; bends SiO₄ groups"}, {"frequency_cm-1": 478, "symmetry": "A″", "allowed_in": "Raman and infrared", "gruneisen_parameter": 0.89, "slope_cm-1_per_GPa": 3.9, "kinetic_energy_and_motion": "O 69%, Si 22%; bends SiO₄ groups"}, {"frequency_cm-1": 481, "symmetry": "A′", "allowed_in": "Raman and infrared", "gruneisen_parameter": 0.86, "slope_cm-1_per_GPa": 3.8, "kinetic_energy_and_motion": "O 68%, Si 25%; bends SiO₄ groups"}, {"frequency_cm-1": 509, "symmetry": "A′", "allowed_in": "Raman and infrared", "gruneisen_parameter": 0.59, "slope_cm-1_per_GPa": 2.8, "kinetic_energy_and_motion": "O 68%, Si 28%; bends SiO₄ groups"}, {"frequency_cm-1": 514, "symmetry": "A″", "allowed_in": "Raman and infrared", "gruneisen_parameter": 0.53, "slope_cm-1_per_GPa": 2.5, "kinetic_energy_and_motion": "O 73%, Si 27%; bends SiO₄ groups"}, {"frequency_cm-1": 522, "symmetry": "A′", "allowed_in": "Raman and infrared", "gruneisen_parameter": 0.65, "slope_cm-1_per_GPa": 3.1, "kinetic_energy_and_motion": "O 71%, Si 25%; bends SiO₄ groups"}, {"frequency_cm-1": 550, "symmetry": "A″", "allowed_in": "Raman and infrared", "gruneisen_parameter": 0.82, "slope_cm-1_per_GPa": 4.1, "kinetic_energy_and_motion": "O 79%, Si 16%; bends SiO₄ groups"}, {"frequency_cm-1": 849, "symmetry": "A″", "allowed_in": "Raman and infrared", "gruneisen_parameter": 0.68, "slope_cm-1_per_GPa": 5.2, "kinetic_energy_and_motion": "O 98%; stretches Si–O symmetrically"}, {"frequency_cm-1": 855, "symmetry": "A′", "allowed_in": "Raman and infrared", "gruneisen_parameter": 0.69, "slope_cm-1_per_GPa": 5.4, "kinetic_energy_and_motion": "O 94%; stretches Si–O"}, {"frequency_cm-1": 869, "symmetry": "A′", "allowed_in": "Raman and infrared", "gruneisen_parameter": 0.79, "slope_cm-1_per_GPa": 6.2, "kinetic_energy_and_motion": "O 64%, Si 36%; stretches Si–O antisymmetrically"}, {"frequency_cm-1": 883, "symmetry": "A′", "allowed_in": "Raman and infrared", "gruneisen_parameter": 0.85, "slope_cm-1_per_GPa": 6.8, "kinetic_energy_and_motion": "O 61%, Si 38%; stretches Si–O antisymmetrically"}, {"frequency_cm-1": 885, "symmetry": "A″", "allowed_in": "Raman and infrared", "gruneisen_parameter": 0.8, "slope_cm-1_per_GPa": 6.5, "kinetic_energy_and_motion": "O 60%, Si 40%; stretches Si–O antisymmetrically"}, {"frequency_cm-1": 895, "symmetry": "A′", "allowed_in": "Raman and infrared", "gruneisen_parameter": 0.79, "slope_cm-1_per_GPa": 6.5, "kinetic_energy_and_motion": "O 62%, Si 37%; stretches Si–O antisymmetrically"}, {"frequency_cm-1": 904, "symmetry": "A″", "allowed_in": "Raman and infrared", "gruneisen_parameter": 0.78, "slope_cm-1_per_GPa": 6.4, "kinetic_energy_and_motion": "O 60%, Si 40%; stretches Si–O antisymmetrically"}, {"frequency_cm-1": 929, "symmetry": "A″", "allowed_in": "Raman and infrared", "gruneisen_parameter": 0.76, "slope_cm-1_per_GPa": 6.4, "kinetic_energy_and_motion": "O 63%, Si 37%; stretches Si–O antisymmetrically"}], "bulk_modulus_GPa": 109, "percent_change_of_axes_for_1_percent_of_volume": {"a": 0.17, "b": 0.65, "c": 0.24}}, "structure": {"cell": {"a": 5.467, "b": 5.456, "c": 8.774, "beta": 127.51}, "sites": [["Ag", "2a", 0, 0.1995, 0], ["Ag", "2a", 0.2197, 0.2981, 0.7356], ["Zn", "2a", 0.4809, 0.1914, 0.4924], ["Si", "2a", 0.7343, 0.3115, 0.2442], ["O", "2a", 0.0648, 0.2894, 0.2816], ["O", "2a", 0.4742, 0.1536, 0.0517], ["O", "2a", 0.6248, 0.4017, 0.7112], ["O", "2a", 0.7692, 0.2069, 0.4313]], "relaxed_in": "r²SCAN", "starting_structure": "a measured one from the Crystallography Open Database"}, "ground_state": {"method": "r²SCAN", "program": "dft", "energy_above_hull_meV_per_atom": 15, "magnetic_order": "none"}, "notes_on_the_results": {"notes": ["A separate calculation of its harmonic spectrum, by frozen waves, found no imaginary mode at its own wavevectors."]}, "run_times": {"this_property": ["r²SCAN relaxation in a fixed cell, 9 runs (16 atoms, 200 k-points): from 18 s (2 steps) to 37 s (5 steps) on 16 vCPUs (AMD EPYC), summing to 4.5 min.", "r²SCAN DFPT Γ-point phonons with their ground state, 4 runs (16 atoms): from 94 s (120 k-points) to 4.0 min (432 k-points) on 16 vCPUs (AMD EPYC), summing to 12 min.", "Together these used 4.4 vCPU-hours."]}}